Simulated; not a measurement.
{"formula": "Li2ZrO3", "space_group": "C2/c", "property": "relaxed structure and ground state", "method": {"name": "r²SCAN", "program": "dft", "in_general": "The crystal is relaxed with density functional theory in a plane-wave PAW code, using r²SCAN, a meta-GGA functional, with spin. DFT starts from a learned potential's guess (PET-MAD or PET-OMat) where that lies near the starting structure, and from the starting structure too where the guess goes far. A few collinear magnetic orders are tried wherever a moment survives, and the relaxation keeps the starting symmetry unless such an order lowers it. All this is at 0 K, for perfectly ordered crystals, without zero-point energy, spin–orbit coupling, a Hubbard U or long-range dispersion forces."}, "structure": {"cell": {"a": 5.371, "b": 9.034, "c": 5.397, "beta": 112.03}, "sites": [["Li", "4e", 0, 0.2413, 0.25], ["Li", "4e", 0, 0.925, 0.25], ["Zr", "4e", 0, 0.5913, 0.25], ["O", "4c", 0.25, 0.25, 0], ["O", "8f", 0.2309, 0.4243, 0.5127]], "relaxed_in": "r²SCAN", "starting_structure": "a calculated one from the Materials Project", "before_relaxation": {"space_group": "C2/c", "cell": {"a": 5.349, "b": 9.029, "c": 5.385, "beta": 111.78}, "sites": [["Li", "4e", 0, 0.2403, 0.25], ["Li", "4e", 0, 0.9242, 0.25], ["Zr", "4e", 0, 0.5913, 0.25], ["O", "4c", 0.25, 0.25, 0], ["O", "8f", 0.2321, 0.4241, 0.5117]]}}, "values": {"volume_Å3_per_atom": 10.11, "density_g_per_cm3": 4.19, "formation_energy_eV_per_atom": -2.957, "cohesive_energy_eV_per_atom": 5.85, "band_gap_eV": 4.47, "least_direct_gap_eV": 4.49, "magnetic_order": "none"}, "notes_on_the_results": {"notes": ["Relaxed Li₂ZrO₃: space group C2/c, 12 atoms in the primitive cell, 10.11 Å³ per atom, 4.19 g/cm³", "Neighbours: Li1 has 6 O (2 at 2.14 and 4 at 2.23 Å) [LiO₆ octahedron, angles 84 to 95°]. Li2 has 6 O (2 at 2.05, 2 at 2.18 and 2 at 2.37 Å) [LiO₆ octahedron, uneven bonds, angles 86 to 97°]. Zr has 6 O (2 at 2.08, 2 at 2.10 and 2 at 2.12 Å) [ZrO₆ octahedron, angles 83 to 93°]. O1 has 2 Zr at 2.08 Å and 4 Li (2 at 2.18 and 2 at 2.23 Å). O2 has 4 Li at 2.05 to 2.37 Å and 2 Zr at 2.10 and 2.12 Å. The shortest Li–Li distance is 2.86 Å, Li–Zr 3.01 Å and Zr–Zr 3.16 Å.", "Formation energy: −2.957 eV per atom, from bcc Li (space group Im-3m), ω-Zr (space group P6/mmm, lower in r²SCAN than its usual form) and O₂ molecules.", "Cohesive energy: 5.85 eV per atom, from free atoms. The elements' own are Li 1.58, Zr 5.69, O 2.84. The calculated values leave out spin–orbit coupling, which lowers the cohesive energy of this crystal by 0.02 eV per atom, to 5.83. That estimate has only the changes in the elements' own cohesive energies.", "Magnetism: no moments survive from a start with parallel spins.", "Band gap (r²SCAN): 4.47 eV, indirect, from Γ to the zone-boundary point k = (0, 1, 0). The least direct gap is 4.49 eV, at the zone-boundary point k = (0, 1, 0). Here k is in the reciprocal axes of the conventional cell."]}, "run_times": {"this_calculation": ["r²SCAN single point, 2 runs (12 atoms): 10 s (84 k-points, spin-polarised) and 14 s (288 k-points) on 4 vCPUs (AMD EPYC).", "r²SCAN relaxation (12 atoms, 84 k-points, 6 steps): 11 s on 4 vCPUs (AMD EPYC).", "r²SCAN single point with band energies (12 atoms, 84 k-points, bands at 150 k-points): 5 s on 16 vCPUs (AMD EPYC).", "r²SCAN single point with band energies (12 atoms, 84 k-points, bands at 10 k-points): 8 s on 4 vCPUs (AMD EPYC).", "Together these used 4.2 vCPU-minutes."]}}